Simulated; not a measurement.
{"formula": "La2Pd3PtSn2", "space_group": "P3m1", "property": "Mössbauer parameters", "of": {"nucleus": "119Sn"}, "method": {"name": "r²SCAN", "program": "dft", "known_error": "In our tests its isomer shifts missed 27 measured ones by 0.12 mm/s on average, and its splittings were typically a quarter off, and too large for tin(II)."}, "notes": ["The parameters are for atoms at rest. Velocities are for the γ ray of 23.87 keV. The splitting has the sign of eQVzz, for the excited level's tabulated quadrupole moment Q of −132 mb (Stone, IAEA, INDC(NDS)-0833, 2021). A site's number counts its element's sites in the structure's order.", "The isomer shift is against CaSnO₃ or SnO₂, from the density at the nucleus by a straight line that is fitted to the measured shifts of 27 sites. How well it ranks similar crystals hasn't been tested.", "Spin–orbit coupling is left out, which can move the gradients at and beside Pt and Sn. In our tests it moved some heavy elements' by next to nothing, and Bi's in Bi₂Se₃ by over half."], "values": {"sites": {"Sn1": {"isomer_shift_mm_per_s": 1.63, "quadrupole_splitting_mm_per_s": -0.81, "Vzz_1e21_V_per_m2": 9.83, "asymmetry": 0, "Vzz_axis": "along c"}, "Sn2": {"isomer_shift_mm_per_s": 1.66, "quadrupole_splitting_mm_per_s": -0.96, "Vzz_1e21_V_per_m2": 11.6, "asymmetry": 0, "Vzz_axis": "along c"}}, "mean_isomer_shift_mm_per_s": 1.65}, "structure": {"cell": {"a": 4.635, "c": 9.545}, "sites": [["La", "1a", 0, 0, 0], ["La", "1b", "1/3", "2/3", 0.4961], ["Pd", "1a", 0, 0, 0.3268], ["Pd", "1a", 0, 0, 0.6749], ["Pd", "1b", "1/3", "2/3", 0.8169], ["Pt", "1b", "1/3", "2/3", 0.1735], ["Sn", "1c", "2/3", "1/3", 0.2464], ["Sn", "1c", "2/3", "1/3", 0.746]], "relaxed_in": "r²SCAN", "starting_structure": "a calculated one from the Open Quantum Materials Database"}, "ground_state": {"method": "r²SCAN", "program": "dft", "energy_above_hull_meV_per_atom": 38, "magnetic_order": "none"}, "notes_on_the_results": {"notes": ["By Löwdin's projections, Sn1's valence shell holds 1.38 s and 2.89 p electrons, of which the p orbital along the axis of Vzz holds 0.92 electrons, and the two across it 0.98 each on average; Sn2's valence shell holds 1.37 s and 2.95 p electrons, of which the p orbital along the axis of Vzz holds 0.94 electrons, and the two across it 1.01 each on average. These counts move charge from anions to cations, so they compare only between sites with like neighbours, and to about 0.03 electron. In our tests an imbalance of under 0.2 electron followed the gradient poorly. In a few test crystals an s electron was worth about +3.6 mm/s of shift, and a p electron −0.4."]}, "run_times": {"this_property": ["r²SCAN single point with electric field gradients, 2 runs (8 atoms): 16 s (1,125 k-points) and 32 s (2,700 k-points) on 16 vCPUs (AMD EPYC).", "r²SCAN single point (8 atoms, 576 k-points): 44 s on 4 vCPUs (AMD EPYC).", "Together these used 16 vCPU-minutes."]}}